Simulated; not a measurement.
{"formula": "MgTi2Sn", "space_group": "P4/mmm", "property": "Mössbauer parameters", "of": {"nucleus": "119Sn"}, "method": {"name": "r²SCAN", "program": "dft", "known_error": "In our tests its isomer shifts missed 27 measured ones by 0.12 mm/s on average, and its splittings were typically a quarter off, and too large for tin(II)."}, "notes": ["The parameters are for atoms at rest. Velocities are for the γ ray of 23.87 keV. The splitting has the sign of eQVzz, for the excited level's tabulated quadrupole moment Q of −132 mb (Stone, IAEA, INDC(NDS)-0833, 2021).", "The hyperfine field rests on the calculated magnetic order, leaves out its orbital and dipolar parts, and isn't given as a value. At Sb in Pd₂MnSb it was 15% too large (Phys. Rev. C 13, OSTI 7362589).", "The isomer shift is against CaSnO₃ or SnO₂, from the density at the nucleus by a straight line that is fitted to the measured shifts of 27 sites. How well it ranks similar crystals hasn't been tested.", "Spin–orbit coupling is left out, which can move the gradients at and beside Sn. In our tests it moved some heavy elements' by next to nothing, and Bi's in Bi₂Se₃ by over half.", "The gradients are those of the magnetic state, whose order, uneven filling of the orbitals or slight distortion can give a site a gradient or an asymmetry that the structure's symmetry forbids.", "The remaining notes are on the crystal's structure and ground state.", "r²SCAN can give a metal moments that are too large, or that the real one lacks, and can choose the wrong order."], "caution": "The crystal's structure or ground state is in some doubt; see the notes after the results.", "structure": {"cell": {"a": 4.178, "c": 4.378}, "sites": [["Mg", "1a", 0, 0, 0], ["Ti", "2e", 0, 0.5, 0.5], ["Sn", "1c", 0.5, 0.5, 0]], "relaxed_in": "r²SCAN", "starting_structure": "a calculated one from the Alexandria database"}, "values": {"sites": {"Sn": {"isomer_shift_mm_per_s": 1.58, "quadrupole_splitting_mm_per_s": 0.5, "Vzz_1e21_V_per_m2": -5.64, "asymmetry": 0.64, "Vzz_axis": "along c", "contact_hyperfine_field_T": null}}}, "ground_state": {"method": "r²SCAN", "program": "dft", "energy_above_hull_meV_per_atom": 87, "magnetic_order": "antiferromagnetic"}, "notes_on_the_results": {"notes": ["At Sn the calculation gives a contact hyperfine field of zero.", "By Löwdin's projections, Sn's valence shell holds 1.50 s and 3.72 p electrons, of which the p orbital along the axis of Vzz holds 1.24 electrons, and the two across it 1.24 each on average. These counts move charge from anions to cations, so they compare only between sites with like neighbours, and to about 0.03 electron. In our tests an imbalance of under 0.2 electron followed the gradient poorly. In a few test crystals an s electron was worth about +3.6 mm/s of shift, and a p electron −0.4.", "The remaining notes are on the crystal's structure and ground state.", "In its magnetic order, a distortion strains the crystal by up to 0.5%, which is averaged out in the structure that is given."]}, "run_times": {"this_property": ["r²SCAN single point with electric field gradients, 2 runs (8 atoms, spin-polarised): 1.9 min (1,232 k-points) and 2.0 min (2,600 k-points) on 16 vCPUs (Intel Xeon).", "r²SCAN single point (8 atoms, 1,408 k-points, spin-polarised): 1.9 min on 16 vCPUs (Intel Xeon).", "Together these used 94 vCPU-minutes."]}}